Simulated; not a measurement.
{"formula": "CdGaCrO4", "space_group": "Imma", "property": "electric field gradients and quadrupole couplings", "method": {"name": "r²SCAN+U (U = 1 eV on Cr)", "program": "dft", "known_error": "In our tests on 74 crystals, none a known magnet or with a U, 83 quadrupole couplings lay typically 10% from the measured ones, but small ones can be far off, and in four salts with nearly degenerate d orbitals Fe's Mössbauer splittings were mostly 1.6 to 3 times too large."}, "notes": ["The gradients are for atoms at rest. Vzz is the tensor's principal value of largest size. A coupling is the size of eQVzz/h, for the isotope's tabulated quadrupole moment Q (Stone, IAEA, INDC(NDS)-0833, 2021). A site's number counts its element's sites in the structure's order.", "The gradients are those of the magnetic state, whose order, uneven filling of the orbitals or slight distortion can give a site a gradient or an asymmetry that the structure's symmetry forbids. Where it makes a site's atoms differ, the largest is given. An NQR line leaves out the hyperfine field of that order, which would split it.", "The remaining notes are on the crystal's structure and ground state.", "In our tests on oxides, the gap in r²SCAN with a U missed measured ones by 0.5 eV on average, and was about as often too wide as too narrow.", "r²SCAN+U can choose the wrong magnetic order, or give one to a crystal that really has none."], "values": {"sites": {"Cd": {"Vzz_1e21_V_per_m2": 0.7, "asymmetry": 0.78}, "Ga": {"Vzz_1e21_V_per_m2": -3.77, "asymmetry": 0.02, "Vzz_axis": "at 48° to its shortest bond (to O)", "isotope": "69Ga", "quadrupole_coupling_size_MHz": 15.6, "highest_NQR_line_MHz": 7.8}, "Cr": {"Vzz_1e21_V_per_m2": -2.3, "asymmetry": 0.01, "isotope": "53Cr", "quadrupole_coupling_size_MHz": 8.34, "highest_NQR_line_MHz": 4.17}, "O1": {"Vzz_1e21_V_per_m2": 0.52, "asymmetry": 0.53, "isotope": "17O", "quadrupole_coupling_size_MHz": 0.321, "highest_NQR_line_MHz": 0.092}, "O2": {"Vzz_1e21_V_per_m2": 0.44, "asymmetry": 0.57, "isotope": "17O", "quadrupole_coupling_size_MHz": 0.274, "highest_NQR_line_MHz": 0.078}}}, "structure": {"cell": {"a": 6.067, "b": 6.119, "c": 8.627}, "sites": [["Cd", "4e", 0, 0.25, 0.6262], ["Ga", "4c", 0.25, 0.25, 0.25], ["Cr", "4a", 0, 0, 0], ["O", "8h", 0, 0.037, 0.2323], ["O", "8i", 0.2138, 0.25, 0.0193]], "relaxed_in": "r²SCAN+U (U = 1 eV on Cr)", "starting_structure": "a calculated one from the Alexandria database"}, "ground_state": {"method": "r²SCAN+U", "program": "dft", "energy_above_hull_meV_per_atom": 0, "magnetic_order": "antiferromagnetic"}, "notes_on_the_results": {"notes": ["Among the atoms of Ga, Vzz lies along 2 different directions.", "By Löwdin's projections, Ga's p orbital along the axis of Vzz holds 0.46 electrons, and the two across it 0.45 each on average. These counts move charge from anions to cations, so they compare only between sites with like neighbours, and to about 0.03 electron. In our tests an imbalance of under 0.2 electron followed the gradient poorly."]}, "run_times": {"this_property": ["r²SCAN+U single point with electric field gradients (28 atoms, 108 k-points, spin-polarised): 60 s on 16 vCPUs (Intel Xeon).", "r²SCAN+U single point (28 atoms, 108 k-points, spin-polarised): 1.8 min on 16 vCPUs (Intel Xeon).", "Together these used 45 vCPU-minutes."]}}